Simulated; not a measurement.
{"formula": "Mg3CoPd2In3", "space_group": "P-62m", "property": "orbital make-up of the electronic states", "method": {"name": "r²SCAN, with Löwdin's projections of the states", "program": "our DFT code", "known_error": "In our tests on 61 crystals, our DFT code and VASP agreed within 0.05 eV on a centre and 1 point on a share nine times in ten, but another choice of orbitals often changes a share by 10 to 60% of itself, and typically moves a centre by 0.1 eV, or by 0.3 for an early metal's d and 0.7 for a metal's p."}, "notes": ["Our DFT code projects the states on free atoms' orbitals, made orthogonal by Löwdin's method, and our own script averages over energy, so counts and shares are approximate.", "A shell's centre is the mean energy of the middle 80% of its filled states, over all its element's atoms, and its marks are the means around their 10% and 90% points. Its count includes its share of the bonds, so a formally empty shell has one too.", "Energies are from the Fermi level, and states are counted down to −12 eV, or −17 for In 5s and In 5p. A shell may have gaps between its marks, so its centre is a mean and needn't be a level. Weight in a distant band can pull a mark far out, and the centre too.", "Densities of states are of both spins, and are converged to about 5%, except beside narrow peaks and in dips. Those at the Fermi level are averaged over about 0.1 eV, so beside a steep edge they take in its tail.", "The rest of the states lies in shells that aren't named, such as most elements' outer s, or in no orbital, as between the atoms. Most metals' empty p shells aren't projected on, so their neighbours' counts and shares take in part of that weight.", "These states are calculated without spin–orbit coupling, which would split In 5p.", "The remaining notes are on the crystal's structure and ground state.", "r²SCAN puts the magnetic metals Cr, Fe and Co too low in energy beside many of their compounds, so one that has been made can seem unstable, most of all where that element is among its competing phases.", "r²SCAN can give a metal moments that are too large, or that the real one lacks, and can choose the wrong order."], "caution": "The crystal's structure or ground state is in some doubt; see the notes after the results.", "values": {"filled_shells": {"Co 3d": {"electrons_per_atom": 7.9, "centre_eV": -1.89, "lower_mark_eV": -3.3, "upper_mark_eV": -0.6}, "Pd 4d": {"electrons_per_atom": 9.5, "centre_eV": -3.07, "lower_mark_eV": -4.1, "upper_mark_eV": -2.0}, "In 5s": {"electrons_per_atom": 1.3, "centre_eV": -5.82, "lower_mark_eV": -8.4, "upper_mark_eV": -1.6}, "In 5p": {"electrons_per_atom": 2.7, "centre_eV": -3.09, "lower_mark_eV": -6.5, "upper_mark_eV": -0.6}}, "states_at_the_fermi_level_per_eV_per_atom": 0.33, "mean_states_per_eV_per_atom_in_ranges_from_the_fermi_level": {"−1.5 to 0 eV": 0.57, "−0.3 to 0 eV": 0.38, "0 to 0.3 eV": 0.36, "0 to 1.5 eV": 0.36}, "shares_at_the_fermi_level_percent": {"In 5p": 34, "Co 3d": 28, "Pd 4d": 6, "In 5s": 6, "the rest": 26}, "states_at_the_fermi_level_per_eV_per_atom_of_its_element": {"Co 3d": 0.83, "Pd 4d": 0.097, "In 5s": 0.062, "In 5p": 0.34}}, "structure": {"cell": {"a": 7.644, "c": 3.22}, "sites": [["Mg", "3f", 0.3897, 0, 0], ["Co", "1a", 0, 0, 0], ["Pd", "2d", "1/3", "2/3", 0.5], ["In", "3g", 0.724, 0, 0.5]], "relaxed_in": "r²SCAN", "starting_structure": "a calculated one from the Alexandria database"}, "ground_state": {"method": "r²SCAN", "program": "our DFT code", "energy_above_hull_meV_per_atom": 66, "magnetic_order": "antiferromagnetic"}, "notes_on_the_results": {"notes": ["Within 1.5 eV of the Fermi level the density of states, per eV and atom and averaged over about 0.1 eV, is highest (0.78) at the lower end of that range. Within 1.5 eV of the Fermi level it is lowest (0.27) at +1.30 eV.", "The remaining notes are on the crystal's structure and ground state.", "In its magnetic order, a distortion shifts atoms by up to 0.01 Å, which is averaged out in the structure that is given."]}, "run_times": {"this_property": ["Our DFT code, r²SCAN single point with density of states (18 atoms, 6×6×6 k-mesh, 12×12×12 k-mesh for the density of states, spin-polarised): 2.9 min on 16 vCPUs (AMD EPYC)."]}}